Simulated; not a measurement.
{"formula": "Zn2CoPoO6", "space_group": "C2/c", "property": "Bader charges", "method": {"name": "r²SCAN+U (U = 2.3 eV on Co), with Bader's analysis of the density", "program": "our DFT code", "known_error": "In our tests on over 100 crystals, our DFT code's and VASP's mean charges of an element differed by 0.01 e in the median, and by about 0.3 e at most, in perchlorates, where our DFT code's match a calculation with all the electrons."}, "notes": ["Sites are numbered by element in the order of the structure's list, and are given only where an element's atoms differ by 0.05 e or more.", "A Bader charge is not an oxidation state: in a salt it's usually smaller, and in an alloy it also counts how the atoms share the space.", "Our own script averages the atoms' charges, and gives any maximum of the density on a bond between two like atoms of a non-metal or metalloid to those atoms.", "The values leave out spin–orbit coupling.", "The remaining notes are on the crystal's structure and ground state.", "Nearly all the compounds of Po from which the hull is built are copies of like elements' compounds, so a missing competing phase is likelier than usual.", "The ground state's two gaps alone don't show whether spin–orbit coupling has inverted the bands.", "Without spin–orbit coupling, the gap in r²SCAN+U of a compound of Pb, Bi or Po can be far wider than the real one, as it is in PbTe and Bi₂Te₃.", "r²SCAN+U can choose the wrong magnetic order, or give one to a crystal that really has none."], "caution": "The crystal's structure or ground state is in some doubt; see the notes after the results.", "structure": {"cell": {"a": 9.838, "b": 9.198, "c": 5.434, "beta": 99.18}, "sites": [["Zn", "8f", 0.1905, 0.0958, 0.3074], ["Co", "4e", 0, 0.4123, 0.25], ["Po", "4e", 0, 0.7657, 0.25], ["O", "8f", 0.1085, 0.2536, 0.102], ["O", "8f", 0.1083, 0.4091, 0.6194], ["O", "8f", 0.1322, 0.0863, 0.6357]], "relaxed_in": "r²SCAN+U (U = 2.3 eV on Co)", "starting_structure": "a guess, made by putting other elements into another crystal's structure, with its cell estimated from like compounds, by learned potentials and a fit to DFT's volumes"}, "values": {"mean_charges_e": {"Zn": 1.36, "Co": 1.45, "Po": 2.95, "O": -1.18}, "charges_of_unlike_sites_e": {"O1": -1.16, "O2": -1.21, "O3": -1.19}, "mean_basin_volumes_Å3": {"Zn": 10.6, "Co": 9.1, "Po": 12.1, "O": 13.2}}, "ground_state": {"method": "r²SCAN+U", "program": "our DFT code", "energy_above_hull_meV_per_atom": 79, "magnetic_order": "ferromagnetic", "kind_of_order_is_decided_in_this_method": false}, "notes_on_the_results": {"notes": ["The remaining notes are on the crystal's structure and ground state.", "The magnetic order is undecided, since the lowest states are too close to rank with confidence."]}, "run_times": {"this_property": ["Our DFT code, r²SCAN+U single point with Bader charges (20 atoms, 405 k-points, spin-polarised): 2.4 min on 16 vCPUs (Intel Xeon)."]}}